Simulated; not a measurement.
{"formula": "Ba2CoF6", "space_group": "I4/mmm", "property": "dielectric response", "method": {"name": "r²SCAN+U (U = 2.3 eV on Co) finite displacements for the vibrations and the Born charges, by forces and Berry phases, and HSE06 perturbation theory for the electronic permittivity, at 0 K, in its magnetic order and averaged over that order's domains", "program": "dft", "known_error": "In our tests of this method on magnetic insulators in which HSE06 gave a value, most of them with a U, the electronic permittivity was typically 5% from the measured one (12 crystals, whose mean errors reached 10%), and the static one typically 7% (15, many measured at room temperature, whose mean errors reached 21%)."}, "notes": ["Perturbation theory here doesn't take r²SCAN with spin, so the electronic permittivity is HSE06's, on the same structure.", "The indices and the reflectance, at normal incidence, hold well below the gap and above the vibrations, and the polarisability is by Clausius and Mossotti's relation. A single permittivity is a mean over directions, and the single index and the reflectance follow from the mean electronic permittivity. The principal indices are listed lowest first, and the birefringence is their spread.", "Tensors have x along a and y in the plane of a and b, and a Born tensor is that of the atom at its site's listed position, with a row for each direction of the field. An element's sites are numbered in the structure's order.", "The listed frequencies are harmonic, at Γ and transverse, with each degenerate set given once. Stability away from Γ wasn't calculated.", "The remaining notes are on the crystal's structure and ground state.", "In our tests on five chlorides and bromides, the gap in r²SCAN with a U was up to 1.5 eV too narrow. We have tested no fluoride, whose gap may be several eV too narrow.", "r²SCAN+U can choose the wrong magnetic order, or give one to a crystal that really has none."], "values": {"static_permittivity": 13.9, "electronic_permittivity": 2.46, "ionic_permittivity": 11.4, "refractive_index": 1.57, "principal_refractive_indices": [1.562, 1.572, 1.572], "birefringence": 0.011, "reflectance_below_the_gap": 0.049, "electronic_polarisability_Å3_per_formula_unit": 10.6, "static_permittivity_tensor": [[13.7, 0, 0], [0, 13.7, 0], [0, 0, 14.2]], "electronic_permittivity_tensor": [[2.47, 0, 0], [0, 2.47, 0], [0, 0, 2.44]], "born_charges_e": [{"site": "Ba", "mean": 2.69, "tensor": [[2.71, 0, 0], [0, 2.71, 0], [0, 0, 2.63]]}, {"site": "Co", "mean": 2.17, "tensor": [[2.14, 0, 0], [0, 2.14, 0], [0, 0, 2.24]]}, {"site": "F1", "mean": -1.21, "tensor": [[-0.89, 0, 0], [0, -1.74, 0], [0, 0, -1.01]]}, {"site": "F2", "mean": -1.35, "tensor": [[-1.31, 0, 0], [0, -1.31, 0], [0, 0, -1.41]]}, {"site": "F3", "mean": -1.21, "tensor": [[-1.16, 0, 0], [0, -1.16, 0], [0, 0, -1.32]]}], "infrared_active_frequencies_cm-1": [72, 77, 145, 197, 226, 231, 318, 422, 479], "permittivity_that_each_adds": [4.18, 3.23, 0.69, 2.24, 0.13, 0.35, 0.29, 0.23, 0.07], "other_optical_frequencies_cm-1": [78, 145, 145, 154, 235, 287, 423], "highest_polar_longitudinal_frequency_cm-1": 513}, "structure": {"cell": {"a": 4.117, "c": 16.07}, "sites": [["Ba", "4e", 0, 0, 0.3491], ["Co", "2a", 0, 0, 0], ["F", "4c", 0, 0.5, 0], ["F", "4d", 0, 0.5, 0.25], ["F", "4e", 0, 0, 0.1221]], "relaxed_in": "r²SCAN+U (U = 2.3 eV on Co)", "starting_structure": "a calculated one from the Materials Project"}, "ground_state": {"method": "r²SCAN+U", "program": "dft", "energy_above_hull_meV_per_atom": 7, "magnetic_order": "antiferromagnetic"}, "notes_on_the_results": {"notes": ["Of the 11.4 that the ions add to the mean permittivity, 4.18 comes from the vibration at 72 cm⁻¹ (kinetic energy 44% F, 29% Co and 27% Ba), 3.23 from that at 77 cm⁻¹ (47% F, 32% Ba and 21% Co) and 2.24 from that at 197 cm⁻¹ (63% F and 35% Co). The polar vibrations' mean frequency, weighted by what each adds and taken over inverse squares, is 88 cm⁻¹.", "The lowest optical vibration's kinetic energy is 44% F, 29% Co and 27% Ba, and the highest one's 67% F and 32% Co.", "The structure's symmetry forbids piezoelectricity.", "For comparison, the crystal was relaxed again and calculated wholly in PBEsol, with a U of 3.32 eV on Co. Its volume there is 1.9% smaller, and its space group is C2/m. That gives a mean electronic permittivity of 2.77 and a static one of 18.5, with the lowest vibration at 61 cm⁻¹. That relaxation, and any run in PBEsol with phonons or Berry phases, count in this record's times, but not in its values.", "The remaining notes are on the crystal's structure and ground state.", "Another structure of this formula, one built by analogy with a form of Ba₂CuF₆, in space group Cmce, lies 5 meV per atom below the crystal."]}, "run_times": {"this_property": ["r²SCAN+U finite-difference Γ-point phonons with their ground state (18 atoms, 36 k-points, spin-polarised): 21 min on 16 vCPUs (AMD EPYC).", "r²SCAN+U single point with Berry-phase polarisation, 6 runs (18 atoms, 48 k-points, spin-polarised): 87 s to 2.5 min each on 4 vCPUs (AMD EPYC), summing to 13 min.", "r²SCAN+U single point with Berry-phase polarisation, 11 runs (18 atoms, 48 k-points, spin-polarised): 52 to 94 s each on 16 vCPUs (AMD EPYC), summing to 13 min.", "HSE06 single point (18 atoms, 12 k-points, spin-polarised): 1.8 min on 16 vCPUs (AMD EPYC).", "HSE06 DFPT permittivity and Born charges with their ground state (18 atoms, 12 k-points, spin-polarised): 13 min on 16 vCPUs (AMD EPYC).", "PBEsol+U single point, 4 runs (18 atoms, spin-polarised): from 8 s (24 k-points, light settings) to 20 s (36 k-points) on 4 vCPUs (AMD EPYC), summing to 56 s.", "PBEsol+U search for the lowest filling of the orbitals, 2 runs (18 atoms, 12 k-points, spin-polarised, light settings): 5 to 63 s each on 4 vCPUs (AMD EPYC).", "PBEsol+U relaxation, 2 runs (18 atoms, spin-polarised): 13 s (36 k-points, 7 steps) and 16 s (160 k-points, 2 steps) on 16 vCPUs (AMD EPYC).", "PBEsol+U single point with band energies, 2 runs (18 atoms, 160 k-points, spin-polarised): 14 s (bands at 16 k-points) and 19 s (bands at 67 k-points) on 16 vCPUs (AMD EPYC).", "PBEsol+U DFPT Γ-point phonons, permittivity and Born charges with their ground state (18 atoms, 36 k-points, spin-polarised): 9.3 min on 16 vCPUs (AMD EPYC).", "Together these used 17 vCPU-hours."]}}